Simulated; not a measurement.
{"series": "on bare monoclinic HfO₂(-111): AlMe₃ monomer loses one Me after another, the first as it arrives from the gas", "what_changes": "the number of ligands already lost", "about": "These values are gathered from the members' own records, and the series may have further members that aren't given here. A pair of members is compared in the methods that have both. The methods disagree on it if two put it in opposite orders, each by more than any stated margin, and it's otherwise too close to tell if one is within that margin. Signs are counted likewise. A percentage is null where the mean size is within the margin. Agreement between methods doesn't show that they're right.", "quantities": [{"quantity": "the barrier from the lowest earlier minimum on the surface to the saddle, in eV", "methods_and_checks": [{"for": ["0"], "about": "Plane-wave PAW DFT on slabs in VASP 6.6.1, with no zero-point terms. A learned potential proposed the structures, r²SCAN+rVV10 converged them, and any other method is a single point on those. This sort of step missed our check against measurements. Against 2 measured activation energies of water's and methanol's sticking on Si(001), with zero-point terms added, r²SCAN+rVV10 was off by 0.45 eV on average (123% of their mean size), and too low in each. On the same structures the error was 0.27 eV (74%) in HSE06-D3(BJ), 0.33 eV (92%) in rev-vdW-DF2, 0.15 eV (40%) in RPBE. An apparent activation energy of sticking is only a rough measure of the saddle's energy from the gas. No precursor was checked. These checks, and any counts of repeated searches, are from calculations in our DFT code, another code. On our DFT code's structures for 81 cases, VASP's barriers and energies differed from that code's by a mean 0.016 eV in r²SCAN+rVV10 (1.4% of their mean size), by 0.009 eV or less in HSE06-D3(BJ) and RPBE (under 1%), and by 0.031 eV in rev-vdW-DF2 (3%). In the 38 quickest of 64 cases that were repeated whole, r²SCAN+rVV10's values differed by a median 0.013 eV (1%). But three of those searches ended with another path or site, and had values up to fourfold, or 1.5 eV, apart. RPBE has no dispersion term, so can put a state that dispersion binds, as it does a large adsorbed molecule, far too high. The methods' agreement is therefore also counted without it."}, {"for": ["1"], "about": "Plane-wave PAW DFT on slabs in VASP 6.6.1, with no zero-point terms. A learned potential proposed the structures, r²SCAN+rVV10 converged them, and any other method is a single point on those. This sort of step hasn't been checked against measurements. Where 17 of our saddles' energies from the gas were set against experiments, mostly for small molecules on silicon and metals, r²SCAN+rVV10 was off by 0.38 eV on average (70% of their mean size), and too low in 16. On the same structures the error was 0.30 eV (55%) in rev-vdW-DF2, 0.28 eV (51%) in RPBE. These checks, and any counts of repeated searches, are from calculations in our DFT code, another code. On our DFT code's structures for 81 cases, VASP's barriers and energies differed from that code's by a mean 0.016 eV in r²SCAN+rVV10 (1.4% of their mean size), by 0.009 eV or less in HSE06-D3(BJ) and RPBE (under 1%), and by 0.031 eV in rev-vdW-DF2 (3%). In the 38 quickest of 64 cases that were repeated whole, r²SCAN+rVV10's values differed by a median 0.013 eV (1%). But three of those searches ended with another path or site, and had values up to fourfold, or 1.5 eV, apart. RPBE has no dispersion term, so can put a state that dispersion binds, as it does a large adsorbed molecule, far too high. The methods' agreement is therefore also counted without it."}], "members": [{"member": "0", "r²SCAN+rVV10": 0.55, "HSE06-D3(BJ)": 0.53, "rev-vdW-DF2": 0.56, "RPBE": 0.78}, {"member": "1", "r²SCAN+rVV10": 0.84, "HSE06-D3(BJ)": 0.91, "rev-vdW-DF2": 0.85, "RPBE": 1.05}], "agreement": {"margin": 0.03, "all methods but RPBE": {"on_each_member's_sign": {"agree": 2, "disagree": 0}, "on_each_pair's_order": {"agree": 1, "disagree": 0}}, "all methods": {"on_each_member's_sign": {"agree": 2, "disagree": 0}, "on_each_pair's_order": {"agree": 1, "disagree": 0}}, "HSE06-D3(BJ) against r²SCAN+rVV10": {"on_each_member's_sign": {"agree": 2, "disagree": 0}, "on_each_pair's_order": {"agree": 1, "disagree": 0}, "mean_difference": 0.025, "mean_absolute_difference_as_percent_of_the_mean_size": 6.5, "mean_absolute_difference_in_changes_between_members_as_percent_of_their_mean_size": 31.0}, "rev-vdW-DF2 against r²SCAN+rVV10": {"on_each_member's_sign": {"agree": 2, "disagree": 0}, "on_each_pair's_order": {"agree": 1, "disagree": 0}, "mean_difference": 0.01, "mean_absolute_difference_as_percent_of_the_mean_size": 1.4, "mean_absolute_difference_in_changes_between_members_as_percent_of_their_mean_size": 0.0}, "RPBE against r²SCAN+rVV10": {"on_each_member's_sign": {"agree": 2, "disagree": 0}, "on_each_pair's_order": {"agree": 1, "disagree": 0}, "mean_difference": 0.22, "mean_absolute_difference_as_percent_of_the_mean_size": 31.7, "mean_absolute_difference_in_changes_between_members_as_percent_of_their_mean_size": 6.9}}}, {"quantity": "the largest rise on the whole way from the reactants to the products, any desorption included, in eV", "methods_and_checks": [{"for": ["0"], "about": "Plane-wave PAW DFT on slabs in VASP 6.6.1, with no zero-point terms. A learned potential proposed the structures, r²SCAN+rVV10 converged them, and any other method is a single point on those. This sort of step missed our check against measurements. Against 2 measured activation energies of water's and methanol's sticking on Si(001), with zero-point terms added, r²SCAN+rVV10 was off by 0.45 eV on average (123% of their mean size), and too low in each. On the same structures the error was 0.27 eV (74%) in HSE06-D3(BJ), 0.33 eV (92%) in rev-vdW-DF2, 0.15 eV (40%) in RPBE. An apparent activation energy of sticking is only a rough measure of the saddle's energy from the gas. No precursor was checked. These checks, and any counts of repeated searches, are from calculations in our DFT code, another code. On our DFT code's structures for 81 cases, VASP's barriers and energies differed from that code's by a mean 0.016 eV in r²SCAN+rVV10 (1.4% of their mean size), by 0.009 eV or less in HSE06-D3(BJ) and RPBE (under 1%), and by 0.031 eV in rev-vdW-DF2 (3%). In the 38 quickest of 64 cases that were repeated whole, r²SCAN+rVV10's values differed by a median 0.013 eV (1%). But three of those searches ended with another path or site, and had values up to fourfold, or 1.5 eV, apart. RPBE has no dispersion term, so can put a state that dispersion binds, as it does a large adsorbed molecule, far too high. The methods' agreement is therefore also counted without it."}, {"for": ["1"], "about": "Plane-wave PAW DFT on slabs in VASP 6.6.1, with no zero-point terms. A learned potential proposed the structures, r²SCAN+rVV10 converged them, and any other method is a single point on those. This sort of step hasn't been checked against measurements. Where 17 of our saddles' energies from the gas were set against experiments, mostly for small molecules on silicon and metals, r²SCAN+rVV10 was off by 0.38 eV on average (70% of their mean size), and too low in 16. On the same structures the error was 0.30 eV (55%) in rev-vdW-DF2, 0.28 eV (51%) in RPBE. These checks, and any counts of repeated searches, are from calculations in our DFT code, another code. On our DFT code's structures for 81 cases, VASP's barriers and energies differed from that code's by a mean 0.016 eV in r²SCAN+rVV10 (1.4% of their mean size), by 0.009 eV or less in HSE06-D3(BJ) and RPBE (under 1%), and by 0.031 eV in rev-vdW-DF2 (3%). In the 38 quickest of 64 cases that were repeated whole, r²SCAN+rVV10's values differed by a median 0.013 eV (1%). But three of those searches ended with another path or site, and had values up to fourfold, or 1.5 eV, apart. RPBE has no dispersion term, so can put a state that dispersion binds, as it does a large adsorbed molecule, far too high. The methods' agreement is therefore also counted without it."}], "members": [{"member": "0", "r²SCAN+rVV10": 0.55, "HSE06-D3(BJ)": 0.53, "rev-vdW-DF2": 0.56, "RPBE": 0.78}, {"member": "1", "r²SCAN+rVV10": 0.84, "HSE06-D3(BJ)": 0.91, "rev-vdW-DF2": 0.85, "RPBE": 1.05}], "agreement": {"margin": 0.03, "all methods but RPBE": {"on_each_member's_sign": {"agree": 2, "disagree": 0}, "on_each_pair's_order": {"agree": 1, "disagree": 0}}, "all methods": {"on_each_member's_sign": {"agree": 2, "disagree": 0}, "on_each_pair's_order": {"agree": 1, "disagree": 0}}, "HSE06-D3(BJ) against r²SCAN+rVV10": {"on_each_member's_sign": {"agree": 2, "disagree": 0}, "on_each_pair's_order": {"agree": 1, "disagree": 0}, "mean_difference": 0.025, "mean_absolute_difference_as_percent_of_the_mean_size": 6.5, "mean_absolute_difference_in_changes_between_members_as_percent_of_their_mean_size": 31.0}, "rev-vdW-DF2 against r²SCAN+rVV10": {"on_each_member's_sign": {"agree": 2, "disagree": 0}, "on_each_pair's_order": {"agree": 1, "disagree": 0}, "mean_difference": 0.01, "mean_absolute_difference_as_percent_of_the_mean_size": 1.4, "mean_absolute_difference_in_changes_between_members_as_percent_of_their_mean_size": 0.0}, "RPBE against r²SCAN+rVV10": {"on_each_member's_sign": {"agree": 2, "disagree": 0}, "on_each_pair's_order": {"agree": 1, "disagree": 0}, "mean_difference": 0.22, "mean_absolute_difference_as_percent_of_the_mean_size": 31.7, "mean_absolute_difference_in_changes_between_members_as_percent_of_their_mean_size": 6.9}}}, {"quantity": "the reaction energy, in eV", "methods_and_checks": [{"for": ["0"], "about": "Plane-wave PAW DFT on slabs in VASP 6.6.1, with no zero-point terms. A learned potential proposed the structures, r²SCAN+rVV10 converged them, and any other method is a single point on those. This sort of step missed our check against measurements. Against 2 measured activation energies of water's and methanol's sticking on Si(001), with zero-point terms added, r²SCAN+rVV10 was off by 0.45 eV on average (123% of their mean size), and too low in each. On the same structures the error was 0.27 eV (74%) in HSE06-D3(BJ), 0.33 eV (92%) in rev-vdW-DF2, 0.15 eV (40%) in RPBE. An apparent activation energy of sticking is only a rough measure of the saddle's energy from the gas. No precursor was checked. These checks, and any counts of repeated searches, are from calculations in our DFT code, another code. On our DFT code's structures for 81 cases, VASP's barriers and energies differed from that code's by a mean 0.016 eV in r²SCAN+rVV10 (1.4% of their mean size), by 0.009 eV or less in HSE06-D3(BJ) and RPBE (under 1%), and by 0.031 eV in rev-vdW-DF2 (3%). In the 38 quickest of 64 cases that were repeated whole, r²SCAN+rVV10's values differed by a median 0.013 eV (1%). But three of those searches ended with another path or site, and had values up to fourfold, or 1.5 eV, apart. RPBE has no dispersion term, so can put a state that dispersion binds, as it does a large adsorbed molecule, far too high. The methods' agreement is therefore also counted without it."}, {"for": ["1"], "about": "Plane-wave PAW DFT on slabs in VASP 6.6.1, with no zero-point terms. A learned potential proposed the structures, r²SCAN+rVV10 converged them, and any other method is a single point on those. This sort of step hasn't been checked against measurements. Where 17 of our saddles' energies from the gas were set against experiments, mostly for small molecules on silicon and metals, r²SCAN+rVV10 was off by 0.38 eV on average (70% of their mean size), and too low in 16. On the same structures the error was 0.30 eV (55%) in rev-vdW-DF2, 0.28 eV (51%) in RPBE. These checks, and any counts of repeated searches, are from calculations in our DFT code, another code. On our DFT code's structures for 81 cases, VASP's barriers and energies differed from that code's by a mean 0.016 eV in r²SCAN+rVV10 (1.4% of their mean size), by 0.009 eV or less in HSE06-D3(BJ) and RPBE (under 1%), and by 0.031 eV in rev-vdW-DF2 (3%). In the 38 quickest of 64 cases that were repeated whole, r²SCAN+rVV10's values differed by a median 0.013 eV (1%). But three of those searches ended with another path or site, and had values up to fourfold, or 1.5 eV, apart. RPBE has no dispersion term, so can put a state that dispersion binds, as it does a large adsorbed molecule, far too high. The methods' agreement is therefore also counted without it."}], "members": [{"member": "0", "r²SCAN+rVV10": -2.22, "HSE06-D3(BJ)": -2.32, "rev-vdW-DF2": -1.78, "RPBE": -0.31}, {"member": "1", "r²SCAN+rVV10": 0.7, "HSE06-D3(BJ)": 0.72, "rev-vdW-DF2": 0.74, "RPBE": 0.93}], "agreement": {"margin": 0.03, "all methods but RPBE": {"on_each_member's_sign": {"agree": 2, "disagree": 0}, "on_each_pair's_order": {"agree": 1, "disagree": 0}}, "all methods": {"on_each_member's_sign": {"agree": 2, "disagree": 0}, "on_each_pair's_order": {"agree": 1, "disagree": 0}}, "HSE06-D3(BJ) against r²SCAN+rVV10": {"on_each_member's_sign": {"agree": 2, "disagree": 0}, "on_each_pair's_order": {"agree": 1, "disagree": 0}, "mean_difference": -0.04, "mean_absolute_difference_as_percent_of_the_mean_size": 4.1, "mean_absolute_difference_in_changes_between_members_as_percent_of_their_mean_size": 4.1}, "rev-vdW-DF2 against r²SCAN+rVV10": {"on_each_member's_sign": {"agree": 2, "disagree": 0}, "on_each_pair's_order": {"agree": 1, "disagree": 0}, "mean_difference": 0.24, "mean_absolute_difference_as_percent_of_the_mean_size": 16.4, "mean_absolute_difference_in_changes_between_members_as_percent_of_their_mean_size": 13.7}, "RPBE against r²SCAN+rVV10": {"on_each_member's_sign": {"agree": 2, "disagree": 0}, "on_each_pair's_order": {"agree": 1, "disagree": 0}, "mean_difference": 1.07, "mean_absolute_difference_as_percent_of_the_mean_size": 73.3, "mean_absolute_difference_in_changes_between_members_as_percent_of_their_mean_size": 57.5}}}]}